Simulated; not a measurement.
{"formula": "SrCa", "space_group": "P4/nmm", "property": "magnetic ground state among collinear orders", "method": {"name": "r²SCAN", "program": "dft", "known_error": "On metals with no moment on V to Ni or in an f shell in our tests, it told rightly whether a magnet has a net moment or is an antiferromagnet in 4 of 7, gave moments to 7 of 18 that have no magnetic order, and made weak magnets' moments several times too large. Its competing phases and elements may have used any of our builds. Put on one zero, their energies agreed within 0.13 meV per atom in nine of ten, but about one magnetic run in fifty ended in another state."}, "notes": ["The moments are spins alone, and a site's is that within a sphere whose radius is about 0.4 of its atom's shortest bond."], "caution": "Some of these results are doubtful; see the notes after them.", "structure": {"origin_choice": 2, "cell": {"a": 4.183, "c": 11.364}, "sites": [["Sr", "2c", 0.25, 0.25, 0.1394], ["Ca", "2c", 0.25, 0.25, 0.6106]], "relaxed_in": "r²SCAN", "starting_structure": "a calculated one from the Alexandria database"}, "values": {"magnetic_order": "ferromagnetic", "kind_of_order_is_decided_in_this_method": false, "net_moment_μB_per_formula_unit": 0.34, "magnetisation_T": 0.04, "site_moments_μB": {"Sr": 0.07, "Ca": 0.06}, "spin_polarisation_at_fermi_level_percent": -24, "list_of_orders": [{"order": "parallel spins", "energy_meV_per_magnetic_atom": -6.4}, {"order": "no moments", "energy_meV_per_magnetic_atom": 0}]}, "ground_state": {"method": "r²SCAN", "program": "dft", "energy_above_hull_meV_per_atom": 23}, "notes_on_the_results": {"notes": ["By their coarse meshes of k-points, the list's energies can be several meV off.", "The polarisation is averaged over about 0.1 eV, and is negative since it favours the minority spin.", "The magnetic order is undecided, since the lowest states are too close to rank with confidence. One of them has no moments, and the values are for another. DFT often gives a metal weak moments that the real one lacks, so this one's may not be real.", "This is the lowest state found from seven collinear starts. The list's distances and energies, per Sr or Ca atom, are from rougher runs with fewer k-points, on the structure relaxed from parallel spins. With the two compared states relaxed and with the full k-points, the best other state lies 2.6 meV per Sr or Ca atom higher."]}}